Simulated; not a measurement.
{"formula": "Ta3O6N", "space_group": "Cm", "property": "Seebeck coefficient against doping and temperature", "of": {"carriers": "electrons"}, "method": {"name": "Boltzmann equation at a constant relaxation time, on HSE06's bands with spin–orbit coupling, as our own script fitted them to its levels and r²SCAN's", "program": "The DFT code and BoltzTraP2 26.3.1", "known_error": "In our only tests with gaps over 1 eV in r²SCAN, on three oxides and TiCoSb, whose gaps reach 2.2 eV, it fell short of all 14 measured coefficients, typically by a third. Our checks add no k-points between the lines that a note describes, so a value can occasionally be off by several times what they show, above all where many bands cross near an edge, as in a supercell."}, "notes": ["Each mass is that of one parabolic band with as many electrons and the same conductivity or Seebeck coefficient.", "While one sign of carrier conducts, the coefficient depends on how the relaxation time changes with energy, and not on its length. The second set of values has scattering in proportion to the density of states, which in doped crystals missed measurements by more, nearly always falling short, and sometimes had the wrong sign.", "The highest power factor is sought among the dopings of 10¹⁷ to 10²¹ per cm³ that give the coefficient the carriers' own sign, and leave the Fermi level within 0.5 eV of the gap.", "Doping only moves the Fermi level in the static crystal's bands, which is crude at 10²¹ per cm³. Phonon drag and polarons are left out, and whether the crystal can be so doped or so heated isn't calculated.", "The remaining notes are on the crystal's structure and ground state.", "The gap in r²SCAN is typically 20 to 30% too narrow, by our tests."], "caution": "Some of these results are doubtful; see the notes after them.", "structure": {"cell": {"a": 20.724, "b": 3.855, "c": 11.924, "beta": 120}, "sites": [["Ta", "2a", 0, 0, 0], ["Ta", "2a", 0.0238, 0, 0.7457], ["Ta", "2a", 0.1027, 0, 0.3717], ["Ta", "2a", 0.2098, 0, 0.7411], ["Ta", "2a", 0.6284, 0, 0.0036], ["Ta", "2a", 0.7354, 0, 0.3705], ["Ta", "2a", 0.8113, 0, 0.0002], ["Ta", "2a", 0.8391, 0, 0.7391], ["Ta", "2a", 0.9199, 0, 0.373], ["O", "2a", 0.0184, 0, 0.3846], ["O", "2a", 0.0474, 0, 0.1844], ["O", "2a", 0.1269, 0, 0.7587], ["O", "2a", 0.1661, 0, 0.5629], ["O", "2a", 0.2104, 0, 0.37], ["O", "2a", 0.2946, 0, 0.9596], ["O", "2a", 0.3216, 0, 0.7477], ["O", "2a", 0.4187, 0, 0.3721], ["O", "2a", 0.5175, 0, 0.0019], ["O", "2a", 0.5477, 0, 0.7915], ["O", "2a", 0.6287, 0, 0.3742], ["O", "2a", 0.6715, 0, 0.1816], ["O", "2a", 0.7153, 0, 0.9959], ["O", "2a", 0.7904, 0, 0.559], ["O", "2a", 0.8199, 0, 0.3586], ["O", "2a", 0.8718, 0, 0.1776], ["O", "2a", 0.8957, 0, 0.9591], ["O", "2a", 0.9689, 0, 0.5671], ["N", "2a", 0.0923, 0, 0.969], ["N", "2a", 0.7481, 0, 0.7832], ["N", "2a", 0.9438, 0, 0.7915]], "relaxed_in": "r²SCAN", "starting_structure": "a calculated one from the Materials Project"}, "values": {"net_doping_per_cm3": [1e+18, 1e+19, 1e+20, 1e+21], "seebeck_coefficient_microvolt_per_K": {"300 K": [-500, -304, -129, -11], "600 K": [-585, -388, -196, -30], "900 K": [-627, -429, -233, -57]}, "seebeck_coefficient_with_scattering_by_density_of_states_microvolt_per_K": {"300 K": [-448, -253, -84, -6], "600 K": [-544, -347, -165, -10], "900 K": [-599, -402, -212, -23]}, "seebeck_coefficient_by_axis_microvolt_per_K": {"best conducting": {"300 K": [-508, -312, -140, -12], "600 K": [-602, -404, -213, -32], "900 K": [-643, -444, -248, -59]}, "second": {"300 K": [-486, -290, -108, 15], "600 K": [-548, -350, -152, 9], "900 K": [-578, -379, -180, -17]}, "third": {"300 K": [-488, -291, -106, 9], "600 K": [-548, -349, -151, -35], "900 K": [-583, -385, -187, -88]}}, "conductivity_over_relaxation_time_1e18_per_ohm_m_s": {"300 K": [0.032, 0.32, 3.0, 19], "600 K": [0.028, 0.28, 2.7, 18], "900 K": [0.025, 0.25, 2.4, 16]}, "conductivity_over_relaxation_time_by_axis_1e18_per_ohm_m_s": {"best conducting": {"300 K": [0.06, 0.6, 5.9, 53], "600 K": [0.058, 0.58, 5.8, 49], "900 K": [0.056, 0.56, 5.5, 44]}, "second": {"300 K": [0.026, 0.26, 2.2, 2.5], "600 K": [0.019, 0.18, 1.6, 3.0], "900 K": [0.013, 0.13, 1.2, 3.4]}, "third": {"300 K": [0.0096, 0.095, 0.83, 1.1], "600 K": [0.0069, 0.068, 0.59, 1.3], "900 K": [0.005, 0.049, 0.44, 1.7]}}, "fermi_level_above_the_conduction_band_bottom_eV": {"300 K": [-0.09, -0.02, 0.06, 0.33], "600 K": [-0.23, -0.11, 0.03, 0.32], "900 K": [-0.39, -0.21, -0.02, 0.29]}, "conductivity_mass_in_electron_masses": {"300 K": [0.88, 0.89, 0.94, 1.5], "600 K": [1.0, 1.0, 1.1, 1.6], "900 K": [1.1, 1.1, 1.2, 1.7]}, "seebeck_mass_in_electron_masses": {"300 K": [1.1, 1.1, 1.1, 0.35], "600 K": [1.0, 1.0, 1.0, 0.5], "900 K": [0.94, 0.94, 0.91, 0.64]}, "highest_power_factor_over_relaxation_time_1e10_W_per_m_K2_s": {"300 K": 5.0, "600 K": 10, "900 K": 14}, "doping_at_that_power_factor_per_cm3": {"300 K": 8e+19, "600 K": 1e+20, "900 K": 2e+20}, "seebeck_coefficient_at_that_power_factor_microvolt_per_K": {"300 K": -142, "600 K": -166, "900 K": -176}, "gap_of_these_bands_eV": 3.34}, "ground_state": {"method": "r²SCAN", "program": "dft", "energy_above_hull_meV_per_atom": 9, "magnetic_order": "none"}, "notes_on_the_results": {"notes": ["The bands are r²SCAN's, corrected by a fit to HSE06's own levels at 36 k-points. Near the edges the fit misses a point that is left out of it by about 3 meV, on average.", "The bands have a gap of 3.34 eV, against a gap of 2.49 eV in r²SCAN with spin–orbit coupling.", "Within 0.3 eV of their bottom, the conduction bands have minima at Γ (one valley).", "The sums count the calculated bands' states within 1.2 eV of the band edges, with BoltzTraP2's limit on the Fermi function's argument (fd._FD_XMAX) set to 60. For the second set, our script finds the mean squared velocity at each energy in bins of 0.005 meV, on up to eight randomly shifted k-meshes.", "BoltzTraP2 interpolated the bands from 1,108 k-points that symmetry leaves distinct, and misses further points near the edges by about 1 meV. The crystal's lattice planes lie up to 10.3 Å apart, so each k-point near a band edge was put on a line of 16 across the zone, at right angles to those planes. As a check, the sums were repeated with lines of half as many, and with a Fourier series that is smoother from one line to the next, each time with other random shifts. That changes the given tables of Seebeck coefficients and conductivities by 1% or less, with a coefficient's size taken as at least 86 μV/K and at most 500.", "The values without an axis are for grains of all orientations side by side. In so low a symmetry the axes are the conductivity's principal ones, which are found anew at each doping and temperature. It can conduct under 5% as well along the second and along the third as it does at best, so the coefficient there is of little use."]}, "run_times": {"this_property": ["r²SCAN+SOC single point with band energies, 5 runs (30 atoms, 24 k-points): from 35 s (bands at 6 k-points) to 79 s (bands at 53 k-points) on 16 vCPUs (AMD EPYC), summing to 5.0 min.", "Gaussian-process model of a hybrid's correction to the bands, 3 runs: 1 to 2 s each on 4 vCPUs (AMD EPYC), summing to 5 s.", "HSE06+SOC single point with band energies, 5 runs (30 atoms, 12 k-points, bands at 6 k-points, light settings): 3.0 to 3.8 min each on 32 vCPUs (AMD EPYC), summing to 17 min.", "r²SCAN+SOC single point with band energies, 16 runs (30 atoms, 24 k-points): from 82 s to 10 min (both of those: bands at 62 k-points) on 16 vCPUs (Intel Xeon), summing to 59 min.", "BoltzTraP2, band interpolation and Boltzmann transport, 3 runs (30 atoms, 32 bands): from 29 s (564 irreducible k-points) to 41 s (1,108 irreducible k-points) on 4 vCPUs (Intel Xeon), summing to 1.8 min.", "BoltzTraP2, band interpolation and search for valleys (30 atoms, 32 bands, 114 irreducible k-points): 4 s on 4 vCPUs (Intel Xeon).", "Together these used 26 vCPU-hours."]}}